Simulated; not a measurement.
{"formula": "Tl3AlCl6", "space_group": "Cmc2_1", "property": "spin–orbit splittings at the band edges", "method": {"name": "r²SCAN with spin–orbit coupling", "program": "dft", "known_error": "In our tests on 11 semiconductors with no atom heavier than tellurium, r²SCAN's split-off energies were typically 5% under the measured ones (in Carrier and Wei, arXiv:cond-mat/0403409), while its gaps are usually too narrow, and its spin splittings have had only one test against measurement (Sakano et al., arXiv:1205.3005)."}, "notes": ["The bands, and so the gap, were made self-consistent with spin–orbit coupling, with no atom moved.", "Coordinates of k are in the reciprocal axes of the conventional cell.", "The remaining notes are on the crystal's structure and ground state.", "Without spin–orbit coupling, the gap in r²SCAN+rVV10 of a halide of Tl or Pb is typically about 10% too narrow.", "With spin–orbit coupling a gap in r²SCAN+rVV10 is usually too narrow, so it needn't be nearer the real one than the gap without."], "caution": "The crystal's structure or ground state is in some doubt; see the notes after the results.", "structure": {"cell": {"a": 10.935, "b": 15.703, "c": 7.506}, "sites": [["Tl", "4a", 0, 0.0999, 0], ["Tl", "8b", 0.1788, 0.4055, 0.0201], ["Al", "4a", 0, 0.2944, 0.5787], ["Cl", "4a", 0, 0.2644, 0.3021], ["Cl", "4a", 0, 0.4309, 0.6167], ["Cl", "8b", 0.1608, 0.2454, 0.7075], ["Cl", "8b", 0.1707, 0.0069, 0.2635]], "relaxed_in": "r²SCAN+rVV10", "starting_structure": "a calculated one from the Alexandria database"}, "values": {"r²SCAN_gap_without_the_coupling_eV": 3.85, "r²SCAN_gap_with_the_coupling_eV": 3.63, "valence_top_at": "near k = (0.58, 0.08, 0.42)", "conduction_bottom_at": "near k = (0.17, 1, 0)", "valence_spin_splitting_meV": 1, "conduction_spin_splitting_meV": 98, "conduction_spin_splitting_coefficient_α_eV_Å": 0.53}, "ground_state": {"method": "r²SCAN+rVV10", "program": "dft", "energy_above_hull_meV_per_atom": 46, "magnetic_order": "none"}, "notes_on_the_results": {"notes": ["Without the coupling, neither edge is a threefold level that lies clear of the other bands, so no split-off energy is given.", "Spins at the valence edge: the band's two branches lie 1.0 meV apart. The edge lies 0.187 Å⁻¹ from the zone-boundary point k = (0.5, 0.5, 0.5), where time reversal makes them meet, and 12 meV higher than the band there. That is more than the splitting, so the edge has been moved by something else, and no linear coefficient describes it.", "Spins at the conduction edge: the band's two branches lie 98 meV apart. The edge lies 0.096 Å⁻¹ from the zone-boundary point k = (0, 1, 0), where time reversal makes them meet, and 20 meV lower than the band there. Near that point they part by 2αk, with a linear coefficient α of 0.53 eV Å along [1 0 0] and next to nothing across it. The spins keep mostly to one axis, along [0 1 0]. Their component along it makes up 99% of their squared length, with each direction of k weighted by its splitting squared. Rashba's pattern makes up 59% of the spins' squared length, with the same weights.", "The remaining notes are on the crystal's structure and ground state.", "The crystal's relaxation moved far from the starting structure.", "The crystal's strongest bonds, judged by their lengths, formed chains before its relaxation, and now form a three-dimensional network."]}, "run_times": {"this_property": ["r²SCAN single point (20 atoms, 3×3×3 k-mesh): 18 s on 4 vCPUs (Intel Xeon).", "r²SCAN single point (20 atoms, 75 k-points): 14 s on 16 vCPUs (Intel Xeon).", "r²SCAN single point with band energies, 2 runs (20 atoms, 3×3×3 k-mesh): 9 s (bands at 28 k-points) and 20 s (bands at 47 k-points) on 16 vCPUs.", "r²SCAN single point with band energies (20 atoms, 3×3×3 k-mesh, bands at 8 k-points): 37 s on 4 vCPUs (Intel Xeon).", "r²SCAN+SOC single point with band energies (20 atoms, 3×3×3 k-mesh, with a search for the band edges over many further k-points): 3.1 min on 16 vCPUs (Intel Xeon).", "Together these used 65 vCPU-minutes."]}}